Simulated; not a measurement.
{"pair": "K–Hg", "atomic_numbers": [19, 80], "series": ["Short-range repulsion between K and another atom", "Short-range repulsion between Hg and another atom"], "about": "The energy of two neutral atoms as they're pushed together, over that of the separate atoms in the same method. It sets how an ion scatters and slows in plasma etching, sputtering and implantation. Each value is that of the lowest electronic state found with the nuclei at rest. A real collision can be too fast to stay in that state, and can eject electrons, and in a solid the neighbours change the last few eV.", "method": "All-electron calculations in PySCF, spin-unrestricted, with scalar relativity (spin-free X2C), Gaussian nuclei, density fitting and no spin–orbit coupling. The basis is Dyall's uncontracted all-electron triple-zeta one, to which we added even-tempered diffuse functions, and d and f functions in its gaps. It has no counterpoise correction. Of the functionals, r²SCAN is the main one, and only ωB97M-V has a term for dispersion.", "search": "At each distance r²SCAN searched the spins and the numbers of filled σ, π, δ and φ orbitals, in the like double-zeta basis, with real orbitals and the symmetry C2v. It moved one electron at a time, tried the neighbouring distances' configurations and orbitals, and tried opposite spins on the two atoms. The other methods ranked up to twelve of its configurations within 2 eV of its lowest, in that basis. Its own lowest few and each of theirs were then run in the triple-zeta basis, where each method gives its lowest. They all start from r²SCAN's orbitals, so they can miss a state that it puts higher or lacks, as where Hartree–Fock would part the two spins further, or slide into another of the same symmetry. No solution's stability was tested, so one may be a saddle point, and too high. For each free atom, up to eight within 2 eV were run in every method. A d-block atom was also run from every high-spin filling of its s and d orbitals, and of their hybrids. Under about 100 eV, Hartree–Fock then made a like search of its own for the pair, and gives the lower of its two results. MP2 and CCSD(T) weren't run on that search's states.", "correlated_methods": "CCSD(T) is unrestricted MP2 in the triple-zeta basis, plus the difference between CCSD(T) and MP2 in the double-zeta one, without its highest empty orbitals. For the pair it's the lowest over the configurations that are lowest in r²SCAN, ωB97M-V or MP2. A run with an amplitude over 0.6 has broken down, and isn't counted, for the pair or for an atom. CCSD(T) also needs the same Hartree–Fock determinant in both bases. So under 100 eV it isn't given where a jump in the difference between their MP2 correlation energies suggests otherwise, as at about 0.2% of points. MP2 and CCSD(T) correlate the outer 21 of the 99 electrons, and are given only at distances where a gap still lies between those and the rest. In MP2 tests of four heavy pairs that freeze shallow shells, that raised the repulsion by up to 4% at 20 to 110 eV, and by up to 16% at a few eV.", "formulas": "ZBL, Kr–C and Molière aren't calculations of this pair. They're the general screened Coulomb formulas that simulators of sputtering and implantation use, with the last two on Firsov's screening length, as in SDTrimSP's manual (Mutzke et al., report IPP 2019-02).", "numerical_checks": "A sample of 89 pairs was searched again, about twice as widely. Atoms with open d shells are the hardest to search, and there is one such atom in 39 of those pairs, and two in 14. Of the sample's 1845 distances, the second search was over 0.05 eV lower at 5 (at worst by 0.08 eV, for Mg–La at 2.2 Å, or 4% of its energy of 2.11 eV), and the first at 4 (at worst by 0.12 eV, for Br–Zr at 2 Å, or 7.1% of its energy of -1.67 eV). At 24 test geometries of 12 pairs, a much finer grid, exact integrals on the same density, and dropping fewer nearly dependent functions each moved r²SCAN's repulsion by at most 0.004 eV, and at most 0.7%.", "lab_check": "This sort of pair hasn't been checked against measurements, which we have only for pairs of noble gases. Pairs of noble gases missed our check against 26 curves of 14 pairs, which were fitted to the scattering of fast beams between 1954 and 1974, and mostly come from one review (Leonas, Sov. Phys. Usp. 15, 266 (1973)). At the middles of those curves, from 0.4 to 78 eV, r²SCAN's closest approach is off by a mean 5.4% (the mark was 5%, the signed mean is +3.7% and the worst 13%), CCSD(T)'s by 5.4% and the ZBL formula's by 9.7%. In its changes between pairs, of a mean 0.61 Å, r²SCAN is off by 21% (the mark was a third), with the right sign in 219 of the 222 over 0.1 Å.", "doubts": ["Some of these results are doubtful; see the notes after them."], "free_atoms_in_r²SCAN": {"K": {"spin": 1, "highest_filled_level_eV": -2.59}, "Hg": {"spin": 0, "highest_filled_level_eV": -7.01}}, "energies_eV": [{"distance_Å": 0.3, "r²SCAN": 8739.3, "LDA": 8720.1, "PBE0": 8735.1, "ωB97M-V": 8739.2, "Hartree–Fock": 8748.0, "ZBL": 9359.6, "Kr–C": 8655.6, "Molière": 9221.2}, {"distance_Å": 0.35, "r²SCAN": 5885.5, "LDA": 5868.1, "PBE0": 5882.3, "ωB97M-V": 5885.9, "Hartree–Fock": 5895.8, "ZBL": 6274.3, "Kr–C": 5777.7, "Molière": 6443.3}, {"distance_Å": 0.4, "r²SCAN": 4073.8, "LDA": 4059.2, "PBE0": 4071.3, "ωB97M-V": 4074.3, "Hartree–Fock": 4083.0, "MP2": 4078.4, "CCSD(T)": 4079.1, "ZBL": 4353.0, "Kr–C": 3982.9, "Molière": 4642.0}, {"distance_Å": 0.45, "r²SCAN": 2887.9, "LDA": 2875.8, "PBE0": 2886.4, "ωB97M-V": 2888.8, "Hartree–Fock": 2896.0, "MP2": 2891.0, "CCSD(T)": 2892.2, "ZBL": 3104.3, "Kr–C": 2818.0, "Molière": 3417.8}, {"distance_Å": 0.5, "r²SCAN": 2101.6, "LDA": 2091.5, "PBE0": 2100.5, "ωB97M-V": 2102.6, "Hartree–Fock": 2108.5, "MP2": 2104.1, "CCSD(T)": 2105.1, "ZBL": 2263.8, "Kr–C": 2037.2, "Molière": 2556.9}, {"distance_Å": 0.6, "r²SCAN": 1191.0, "LDA": 1183.1, "PBE0": 1190.2, "ωB97M-V": 1191.9, "Hartree–Fock": 1196.8, "MP2": 1193.3, "CCSD(T)": 1194.3, "ZBL": 1268.6, "Kr–C": 1121.3, "Molière": 1480.3}, {"distance_Å": 0.7, "r²SCAN": 700.7, "LDA": 694.0, "PBE0": 699.9, "ωB97M-V": 701.1, "Hartree–Fock": 706.0, "MP2": 702.4, "CCSD(T)": 703.3, "ZBL": 749.2, "Kr–C": 650.7, "Molière": 884.3}, {"distance_Å": 0.8, "r²SCAN": 420.9, "LDA": 415.8, "PBE0": 420.4, "ωB97M-V": 421.2, "Hartree–Fock": 425.2, "MP2": 421.9, "CCSD(T)": 422.7, "ZBL": 460.1, "Kr–C": 392.5, "Molière": 539.8}, {"distance_Å": 0.9, "r²SCAN": 261.9, "LDA": 258.0, "PBE0": 261.7, "ωB97M-V": 262.3, "Hartree–Fock": 265.8, "MP2": 262.5, "CCSD(T)": 263.3, "ZBL": 291.3, "Kr–C": 243.6, "Molière": 334.9}, {"distance_Å": 1.0, "r²SCAN": 168.9, "LDA": 165.8, "PBE0": 168.9, "ωB97M-V": 169.4, "Hartree–Fock": 172.7, "MP2": 169.4, "CCSD(T)": 170.2, "ZBL": 189.1, "Kr–C": 154.4, "Molière": 210.3}, {"distance_Å": 1.1, "r²SCAN": 112.0, "LDA": 109.4, "PBE0": 112.0, "ωB97M-V": 112.5, "Hartree–Fock": 115.6, "MP2": 112.4, "CCSD(T)": 113.2, "ZBL": 125.5, "Kr–C": 99.47, "Molière": 133.5}, {"distance_Å": 1.2, "r²SCAN": 75.59, "LDA": 73.37, "PBE0": 75.69, "ωB97M-V": 76.14, "Hartree–Fock": 79.1, "MP2": 76.04, "CCSD(T)": 76.78, "ZBL": 84.95, "Kr–C": 64.86, "Molière": 85.4}, {"distance_Å": 1.3, "r²SCAN": 51.71, "LDA": 49.82, "PBE0": 51.87, "ωB97M-V": 52.27, "Hartree–Fock": 55.0, "MP2": 52.17, "CCSD(T)": 52.85, "ZBL": 58.51, "Kr–C": 42.7, "Molière": 55.03}, {"distance_Å": 1.4, "r²SCAN": 35.8, "LDA": 34.2, "PBE0": 36.03, "ωB97M-V": 36.36, "Hartree–Fock": 38.83, "MP2": 36.29, "CCSD(T)": 36.88, "ZBL": 40.96, "Kr–C": 28.32, "Molière": 35.67}, {"distance_Å": 1.5, "r²SCAN": 25.12, "LDA": 23.76, "PBE0": 25.38, "ωB97M-V": 25.64, "Hartree–Fock": 27.83, "MP2": 25.63, "CCSD(T)": 26.12, "ZBL": 29.1, "Kr–C": 18.9, "Molière": 23.24}, {"distance_Å": 1.6, "r²SCAN": 17.86, "LDA": 16.72, "PBE0": 18.14, "ωB97M-V": 18.34, "Hartree–Fock": 20.26, "MP2": 18.39, "CCSD(T)": 18.77, "ZBL": 20.96, "Kr–C": 12.68, "Molière": 15.21}, {"distance_Å": 1.8, "r²SCAN": 9.385, "LDA": 8.578, "PBE0": 9.669, "ωB97M-V": 9.762, "Hartree–Fock": 11.22, "MP2": 9.865, "CCSD(T)": 10.11, "ZBL": 11.26, "Kr–C": 5.782, "Molière": 6.585}, {"distance_Å": 2.0, "r²SCAN": 5.132, "LDA": 4.572, "PBE0": 5.398, "ωB97M-V": 5.419, "Hartree–Fock": 6.475, "MP2": 5.471, "CCSD(T)": 5.652, "ZBL": 6.292, "Kr–C": 2.671, "Molière": 2.888}, {"distance_Å": 2.2, "r²SCAN": 2.894, "LDA": 2.379, "PBE0": 3.034, "ωB97M-V": 3.107, "Hartree–Fock": 3.809, "MP2": 2.994, "CCSD(T)": 3.142, "ZBL": 3.626, "Kr–C": 1.247, "Molière": 1.279}, {"distance_Å": 2.4, "r²SCAN": 1.543, "LDA": 1.145, "PBE0": 1.659, "ωB97M-V": 1.712, "Hartree–Fock": 2.272, "MP2": 1.611, "CCSD(T)": 1.73, "ZBL": 2.14, "Kr–C": 0.587, "Molière": 0.571}, {"distance_Å": 2.6, "r²SCAN": 0.77, "LDA": 0.46, "PBE0": 0.869, "ωB97M-V": 0.909, "Hartree–Fock": 1.364, "MP2": 0.836, "CCSD(T)": 0.926, "ZBL": 1.285, "Kr–C": 0.278, "Molière": 0.257}, {"distance_Å": 2.8, "r²SCAN": 0.333, "LDA": 0.088, "PBE0": 0.417, "ωB97M-V": 0.451, "Hartree–Fock": 0.824, "MP2": 0.405, "CCSD(T)": 0.47, "ZBL": 0.783, "Kr–C": 0.133, "Molière": 0.116}, {"distance_Å": 3.0, "r²SCAN": 0.093, "LDA": -0.103, "PBE0": 0.164, "ωB97M-V": 0.196, "Hartree–Fock": 0.501, "MP2": 0.172, "CCSD(T)": 0.217, "ZBL": 0.482, "Kr–C": 0.064, "Molière": 0.053}, {"distance_Å": 3.25, "r²SCAN": -0.052, "LDA": -0.203, "PBE0": 0.005, "ωB97M-V": 0.038, "Hartree–Fock": 0.275, "MP2": 0.03, "CCSD(T)": 0.058, "ZBL": 0.266, "Kr–C": 0.026, "Molière": 0.02}], "closest_approach": {"about": "The turning point of a head-on collision with that energy in the centre-of-mass frame, by interpolating each method's energies.", "values": [{"energy_eV": 1, "distance_Å": {"r²SCAN": 2.528, "LDA": 2.434, "PBE0": 2.558, "ωB97M-V": 2.571, "Hartree–Fock": 2.723, "MP2": 2.547, "CCSD(T)": 2.576, "ZBL": 2.701, "Kr–C": 2.258, "Molière": 2.261}, "formulas'_errors_in_%_of_r²SCAN's_distance": {"ZBL": 6.8, "Kr–C": -10.7, "Molière": -10.6}, "of_the_methods_but_Hartree–Fock": {"spread_in_%_of_r²SCAN's_distance": 5.6, "against_ZBL": "all stop the atoms closer together"}}, {"energy_eV": 3, "distance_Å": {"r²SCAN": 2.188, "LDA": 2.131, "PBE0": 2.204, "ωB97M-V": 2.212, "Hartree–Fock": 2.292, "MP2": 2.199, "CCSD(T)": 2.216, "ZBL": 2.271, "Kr–C": 1.97, "Molière": 1.991}, "formulas'_errors_in_%_of_r²SCAN's_distance": {"ZBL": 3.8, "Kr–C": -10.0, "Molière": -9.0}, "of_the_methods_but_Hartree–Fock": {"spread_in_%_of_r²SCAN's_distance": 3.9, "against_ZBL": "all stop the atoms closer together"}}, {"energy_eV": 10, "distance_Å": {"r²SCAN": 1.78, "LDA": 1.753, "PBE0": 1.789, "ωB97M-V": 1.792, "Hartree–Fock": 1.841, "MP2": 1.795, "CCSD(T)": 1.804, "ZBL": 1.84, "Kr–C": 1.66, "Molière": 1.7}, "formulas'_errors_in_%_of_r²SCAN's_distance": {"ZBL": 3.4, "Kr–C": -6.7, "Molière": -4.5}, "of_the_methods_but_Hartree–Fock": {"spread_in_%_of_r²SCAN's_distance": 2.9, "against_ZBL": "all stop the atoms closer together"}}, {"energy_eV": 30, "distance_Å": {"r²SCAN": 1.449, "LDA": 1.436, "PBE0": 1.452, "ωB97M-V": 1.455, "Hartree–Fock": 1.477, "MP2": 1.454, "CCSD(T)": 1.459, "ZBL": 1.491, "Kr–C": 1.386, "Molière": 1.44}, "formulas'_errors_in_%_of_r²SCAN's_distance": {"ZBL": 2.9, "Kr–C": -4.4, "Molière": -0.6}, "of_the_methods_but_Hartree–Fock": {"spread_in_%_of_r²SCAN's_distance": 1.6, "against_ZBL": "all stop the atoms closer together"}}, {"energy_eV": 100, "distance_Å": {"r²SCAN": 1.128, "LDA": 1.122, "PBE0": 1.128, "ωB97M-V": 1.13, "Hartree–Fock": 1.138, "MP2": 1.129, "CCSD(T)": 1.131, "ZBL": 1.158, "Kr–C": 1.099, "Molière": 1.164}, "formulas'_errors_in_%_of_r²SCAN's_distance": {"ZBL": 2.6, "Kr–C": -2.6, "Molière": 3.2}, "of_the_methods_but_Hartree–Fock": {"spread_in_%_of_r²SCAN's_distance": 0.8, "against_ZBL": "all stop the atoms closer together"}}, {"energy_eV": 300, "distance_Å": {"r²SCAN": 0.871, "LDA": 0.868, "PBE0": 0.87, "ωB97M-V": 0.871, "Hartree–Fock": 0.873, "MP2": 0.871, "CCSD(T)": 0.872, "ZBL": 0.893, "Kr–C": 0.856, "Molière": 0.923}, "formulas'_errors_in_%_of_r²SCAN's_distance": {"ZBL": 2.6, "Kr–C": -1.7, "Molière": 6.1}, "of_the_methods_but_Hartree–Fock": {"spread_in_%_of_r²SCAN's_distance": 0.5, "against_ZBL": "all stop the atoms closer together"}}, {"energy_eV": 1000, "distance_Å": {"r²SCAN": 0.632, "LDA": 0.631, "PBE0": 0.632, "ωB97M-V": 0.632, "Hartree–Fock": 0.633, "MP2": 0.633, "CCSD(T)": 0.633, "ZBL": 0.644, "Kr–C": 0.62, "Molière": 0.676}, "formulas'_errors_in_%_of_r²SCAN's_distance": {"ZBL": 1.9, "Kr–C": -1.9, "Molière": 6.9}, "of_the_methods_but_Hartree–Fock": {"spread_in_%_of_r²SCAN's_distance": 0.3, "against_ZBL": "all stop the atoms closer together"}}, {"energy_eV": 3000, "distance_Å": {"r²SCAN": 0.4443, "LDA": 0.4436, "PBE0": 0.4442, "ωB97M-V": 0.4443, "Hartree–Fock": 0.4447, "MP2": 0.4444, "CCSD(T)": 0.4445, "ZBL": 0.4553, "Kr–C": 0.4407, "Molière": 0.4722}, "formulas'_errors_in_%_of_r²SCAN's_distance": {"ZBL": 2.5, "Kr–C": -0.8, "Molière": 6.3}, "of_the_methods_but_Hartree–Fock": {"spread_in_%_of_r²SCAN's_distance": 0.2, "against_ZBL": "all stop the atoms closer together"}}]}, "momentum_transfer_cross_section": {"about": "The classical scattering integral of 1 − cos θ over the impact area, at that energy in the centre-of-mass frame, by our own quadrature. A calculated curve counts only where it's positive, so the pair's attraction is left out. The nuclear stopping is the energy that the moving atom loses to one at rest, integrated over the impact area, and so is that area times half its loss in a head-on collision. It's for the elements' mean masses, and leaves out electronic stopping.", "values": [{"energy_eV": 100, "area_Å²": {"r²SCAN": 4.66, "LDA": 4.6, "PBE0": 4.66, "ωB97M-V": 4.68, "Hartree–Fock": 4.76, "MP2": 4.67, "CCSD(T)": 4.7, "ZBL": 4.9, "Kr–C": 4.37, "Molière": 4.84}, "formulas'_errors_in_%_of_r²SCAN's_area": {"ZBL": 5.1, "Kr–C": -6.1, "Molière": 3.9}, "nuclear_stopping": {"K on Hg": {"energy_in_the_laboratory_eV": 119, "eV_Å²": {"r²SCAN": 152.0, "ZBL": 160.0}}, "Hg on K": {"energy_in_the_laboratory_eV": 613, "eV_Å²": {"r²SCAN": 780.0, "ZBL": 820.0}}}}, {"energy_eV": 300, "area_Å²": {"r²SCAN": 2.84, "LDA": 2.82, "PBE0": 2.84, "ωB97M-V": 2.84, "Hartree–Fock": 2.86, "MP2": 2.84, "CCSD(T)": 2.85, "ZBL": 2.99, "Kr–C": 2.73, "Molière": 3.14}, "formulas'_errors_in_%_of_r²SCAN's_area": {"ZBL": 5.3, "Kr–C": -3.6, "Molière": 10.7}, "nuclear_stopping": {"K on Hg": {"energy_in_the_laboratory_eV": 358, "eV_Å²": {"r²SCAN": 278.0, "ZBL": 292.0}}, "Hg on K": {"energy_in_the_laboratory_eV": 1839, "eV_Å²": {"r²SCAN": 1420.0, "ZBL": 1500.0}}}}, {"energy_eV": 1000, "area_Å²": {"r²SCAN": 1.55, "LDA": 1.54, "PBE0": 1.55, "ωB97M-V": 1.55, "Hartree–Fock": 1.55, "MP2": 1.55, "CCSD(T)": 1.55, "ZBL": 1.61, "Kr–C": 1.49, "Molière": 1.77}, "formulas'_errors_in_%_of_r²SCAN's_area": {"ZBL": 4.2, "Kr–C": -3.6, "Molière": 14.2}, "nuclear_stopping": {"K on Hg": {"energy_in_the_laboratory_eV": 1195, "eV_Å²": {"r²SCAN": 505.0, "ZBL": 526.0}}, "Hg on K": {"energy_in_the_laboratory_eV": 6130, "eV_Å²": {"r²SCAN": 2590.0, "ZBL": 2700.0}}}}, {"energy_eV": 3000, "area_Å²": {"r²SCAN": 0.804, "LDA": 0.801, "PBE0": 0.803, "ωB97M-V": 0.804, "Hartree–Fock": 0.805, "MP2": 0.805, "CCSD(T)": 0.805, "ZBL": 0.84, "Kr–C": 0.785, "Molière": 0.921}, "formulas'_errors_in_%_of_r²SCAN's_area": {"ZBL": 4.5, "Kr–C": -2.4, "Molière": 14.6}, "nuclear_stopping": {"K on Hg": {"energy_in_the_laboratory_eV": 3585, "eV_Å²": {"r²SCAN": 787.0, "ZBL": 822.0}}, "Hg on K": {"energy_in_the_laboratory_eV": 18391, "eV_Å²": {"r²SCAN": 4040.0, "ZBL": 4220.0}}}}]}, "electronic_states": {"about": "In r²SCAN. The screening is the energy as a share of the bare nuclei's repulsion. The spin is the excess of electrons with one spin over those with the other, or 2S. Where S² is well over S(S + 1), the determinant mixes several spin states, and its spin needn't be the true ground state's. Other methods' spins are given where their lowest configuration's differs. A dipole is positive if the second atom's end is. The next configuration's energy is over the lowest's, and is given only where one that was run lies within 1 eV. It has to differ in its numbers of σ, π, δ or φ electrons, or of doubly filled orbitals.", "values": [{"distance_Å": 0.3, "screening": 0.12, "electrons": "36 σ, 40 π, 19 δ, 4 φ", "spin": 1, "S²": 0.75, "highest_filled_level_eV": -4.67, "dipole_D": 3.2, "next_configuration_eV": 0.18, "starts_tried": 17}, {"distance_Å": 0.35, "screening": 0.0941, "electrons": "35 σ, 40 π, 20 δ, 4 φ", "spin": 1, "S²": 0.75, "highest_filled_level_eV": -3.21, "dipole_D": 0.67, "next_configuration_eV": 0.35, "starts_tried": 17}, {"distance_Å": 0.4, "screening": 0.0744, "electrons": "36 σ, 40 π, 19 δ, 4 φ", "spin": 1, "S²": 0.75, "highest_filled_level_eV": -3.96, "dipole_D": 2.66, "next_configuration_eV": 0.3, "starts_tried": 16}, {"distance_Å": 0.45, "screening": 0.0594, "electrons": "36 σ, 40 π, 19 δ, 4 φ", "spin": 1, "S²": 0.76, "highest_filled_level_eV": -1.88, "dipole_D": 0.08, "spin_in_other_methods": {"Hartree–Fock": 3}, "next_configuration_eV": 0.19, "starts_tried": 22}, {"distance_Å": 0.5, "screening": 0.048, "electrons": "36 σ, 41 π, 18 δ, 4 φ", "spin": 3, "S²": 3.76, "highest_filled_level_eV": -2.26, "dipole_D": -1.54, "next_configuration_eV": 0.38, "starts_tried": 25}, {"distance_Å": 0.6, "screening": 0.0326, "electrons": "37 σ, 42 π, 16 δ, 4 φ", "spin": 3, "S²": 3.75, "highest_filled_level_eV": -3.61, "dipole_D": -4.22, "next_configuration_eV": 0.43, "starts_tried": 24}, {"distance_Å": 0.7, "screening": 0.0224, "electrons": "38 σ, 41 π, 16 δ, 4 φ", "spin": 1, "S²": 0.76, "highest_filled_level_eV": -2.74, "dipole_D": -2.37, "starts_tried": 14}, {"distance_Å": 0.8, "screening": 0.0154, "electrons": "38 σ, 41 π, 16 δ, 4 φ", "spin": 1, "S²": 0.76, "highest_filled_level_eV": -2.61, "dipole_D": -1.66, "starts_tried": 11}, {"distance_Å": 0.9, "screening": 0.0108, "electrons": "38 σ, 41 π, 16 δ, 4 φ", "spin": 1, "S²": 0.76, "highest_filled_level_eV": -2.66, "dipole_D": -1.96, "starts_tried": 11}, {"distance_Å": 1.0, "screening": 0.00772, "electrons": "38 σ, 41 π, 16 δ, 4 φ", "spin": 1, "S²": 0.76, "highest_filled_level_eV": -2.76, "dipole_D": -2.7, "starts_tried": 11}, {"distance_Å": 1.1, "screening": 0.00563, "electrons": "38 σ, 41 π, 16 δ, 4 φ", "spin": 1, "S²": 0.76, "highest_filled_level_eV": -2.8, "dipole_D": -3.59, "starts_tried": 12}, {"distance_Å": 1.2, "screening": 0.00414, "electrons": "38 σ, 41 π, 16 δ, 4 φ", "spin": 1, "S²": 0.76, "highest_filled_level_eV": -2.79, "dipole_D": -4.45, "starts_tried": 13}, {"distance_Å": 1.3, "screening": 0.00307, "electrons": "38 σ, 41 π, 16 δ, 4 φ", "spin": 1, "S²": 0.76, "highest_filled_level_eV": -2.71, "dipole_D": -5.17, "starts_tried": 13}, {"distance_Å": 1.4, "screening": 0.00229, "electrons": "38 σ, 41 π, 16 δ, 4 φ", "spin": 1, "S²": 0.76, "highest_filled_level_eV": -2.61, "dipole_D": -5.71, "starts_tried": 13}, {"distance_Å": 1.5, "screening": 0.00172, "electrons": "38 σ, 41 π, 16 δ, 4 φ", "spin": 1, "S²": 0.76, "highest_filled_level_eV": -2.49, "dipole_D": -6.06, "next_configuration_eV": 0.83, "starts_tried": 12}, {"distance_Å": 1.6, "screening": 0.00131, "electrons": "38 σ, 41 π, 16 δ, 4 φ", "spin": 1, "S²": 0.76, "highest_filled_level_eV": -2.37, "dipole_D": -6.29, "next_configuration_eV": 0.65, "starts_tried": 12}, {"distance_Å": 1.8, "screening": 0.000772, "electrons": "38 σ, 41 π, 16 δ, 4 φ", "spin": 1, "S²": 0.76, "highest_filled_level_eV": -2.16, "dipole_D": -6.52, "next_configuration_eV": 0.37, "starts_tried": 8}, {"distance_Å": 2.0, "screening": 0.000469, "electrons": "38 σ, 41 π, 16 δ, 4 φ", "spin": 1, "S²": 0.75, "highest_filled_level_eV": -2.0, "dipole_D": -6.64, "next_configuration_eV": 0.17, "starts_tried": 8}, {"distance_Å": 2.2, "screening": 0.000291, "electrons": "38 σ, 41 π, 16 δ, 4 φ", "spin": 1, "S²": 0.75, "highest_filled_level_eV": -1.9, "dipole_D": -6.75, "next_configuration_eV": 0.0, "starts_tried": 8}, {"distance_Å": 2.4, "screening": 0.000169, "electrons": "39 σ, 40 π, 16 δ, 4 φ", "spin": 1, "S²": 0.75, "highest_filled_level_eV": -2.37, "dipole_D": 1.46, "next_configuration_eV": 0.16, "starts_tried": 8}, {"distance_Å": 2.6, "screening": 9.15e-05, "electrons": "39 σ, 40 π, 16 δ, 4 φ", "spin": 1, "S²": 0.75, "highest_filled_level_eV": -2.4, "dipole_D": 0.92, "next_configuration_eV": 0.32, "starts_tried": 8}, {"distance_Å": 2.8, "screening": 4.26e-05, "electrons": "39 σ, 40 π, 16 δ, 4 φ", "spin": 1, "S²": 0.75, "highest_filled_level_eV": -2.43, "dipole_D": 0.42, "next_configuration_eV": 0.48, "starts_tried": 8}, {"distance_Å": 3.0, "screening": 1.27e-05, "electrons": "39 σ, 40 π, 16 δ, 4 φ", "spin": 1, "S²": 0.75, "highest_filled_level_eV": -2.47, "dipole_D": 0.01, "next_configuration_eV": 0.63, "starts_tried": 8}, {"distance_Å": 3.25, "screening": -7.76e-06, "electrons": "39 σ, 40 π, 16 δ, 4 φ", "spin": 1, "S²": 0.75, "highest_filled_level_eV": -2.51, "dipole_D": -0.38, "next_configuration_eV": 0.79, "starts_tried": 8}]}, "convergence_with_the_basis": [{"distance_Å": 0.45, "r²SCAN_eV": {"double_zeta": 2917.8, "triple_zeta": 2887.9, "quadruple_zeta": 2884.4}, "triple_over_quadruple_in_%": 0.1}, {"distance_Å": 0.9, "r²SCAN_eV": {"double_zeta": 269.1, "triple_zeta": 261.9, "quadruple_zeta": 261.0}, "triple_over_quadruple_in_%": 0.4}, {"distance_Å": 1.5, "r²SCAN_eV": {"double_zeta": 25.89, "triple_zeta": 25.12, "quadruple_zeta": 24.97}, "triple_over_quadruple_in_%": 0.6}, {"distance_Å": 2.2, "r²SCAN_eV": {"double_zeta": 2.967, "triple_zeta": 2.894, "quadruple_zeta": 2.877}, "triple_over_quadruple_in_%": 0.6}], "against_VASP": {"about": "How close VASP's PAW files can come. These are other runs than those above: r²SCAN without spin and with Fermi smearing of 0.3 eV, for the pair and its atoms, so that both codes treat spin and occupations alike. The values are free energies. VASP had its PBE-made files, a cubic box of 11 Å and the stated cutoff. Its error is against PySCF with all electrons, and includes those of its frozen cores, its overlapping spheres, its cutoff and its box, and that of PySCF's basis. The box's reached 3.5% in tests with Cs, at 3 eV. VASP's error is given as a percentage only where the all-electron repulsion is over 3 eV. A null is a run that didn't converge or finish, as VASP's may not where its spheres overlap far.", "values": [{"distance_Å": 1.0, "all_electrons_eV": 168.8, "VASP_eV": {"K_pv and Hg at 400 eV": 184.5, "K_sv and Hg at 400 eV": 161.8, "K_sv_GW and Hg_sv_GW at 900 eV": 203.3}, "error_in_%": {"K_pv and Hg at 400 eV": 9.3, "K_sv and Hg at 400 eV": -4.1, "K_sv_GW and Hg_sv_GW at 900 eV": 20.4}}, {"distance_Å": 1.1, "all_electrons_eV": 111.9, "VASP_eV": {"K_pv and Hg at 400 eV": 128.6, "K_sv and Hg at 400 eV": 108.0, "K_sv_GW and Hg_sv_GW at 900 eV": 132.5}, "error_in_%": {"K_pv and Hg at 400 eV": 15.0, "K_sv and Hg at 400 eV": -3.4, "K_sv_GW and Hg_sv_GW at 900 eV": 18.5}}, {"distance_Å": 1.2, "all_electrons_eV": 75.47, "VASP_eV": {"K_pv and Hg at 400 eV": 90.07, "K_sv and Hg at 400 eV": 76.02, "K_sv_GW and Hg_sv_GW at 900 eV": 86.22}, "error_in_%": {"K_pv and Hg at 400 eV": 19.3, "K_sv and Hg at 400 eV": 0.7, "K_sv_GW and Hg_sv_GW at 900 eV": 14.2}}, {"distance_Å": 1.3, "all_electrons_eV": 51.58, "VASP_eV": {"K_pv and Hg at 400 eV": 63.41, "K_sv and Hg at 400 eV": 55.17, "K_sv_GW and Hg_sv_GW at 900 eV": 56.68}, "error_in_%": {"K_pv and Hg at 400 eV": 22.9, "K_sv and Hg at 400 eV": 7.0, "K_sv_GW and Hg_sv_GW at 900 eV": 9.9}}, {"distance_Å": 1.4, "all_electrons_eV": 35.67, "VASP_eV": {"K_pv and Hg at 400 eV": 44.76, "K_sv and Hg at 400 eV": 39.83, "K_sv_GW and Hg_sv_GW at 900 eV": 37.89}, "error_in_%": {"K_pv and Hg at 400 eV": 25.5, "K_sv and Hg at 400 eV": 11.7, "K_sv_GW and Hg_sv_GW at 900 eV": 6.2}}, {"distance_Å": 1.5, "all_electrons_eV": 24.96, "VASP_eV": {"K_pv and Hg at 400 eV": 31.62, "K_sv and Hg at 400 eV": 28.29, "K_sv_GW and Hg_sv_GW at 900 eV": 25.83}, "error_in_%": {"K_pv and Hg at 400 eV": 26.7, "K_sv and Hg at 400 eV": 13.4, "K_sv_GW and Hg_sv_GW at 900 eV": 3.5}}, {"distance_Å": 1.6, "all_electrons_eV": 17.68, "VASP_eV": {"K_pv and Hg at 400 eV": 22.39, "K_sv and Hg at 400 eV": 19.96, "K_sv_GW and Hg_sv_GW at 900 eV": 17.99}, "error_in_%": {"K_pv and Hg at 400 eV": 26.6, "K_sv and Hg at 400 eV": 12.9, "K_sv_GW and Hg_sv_GW at 900 eV": 1.7}}, {"distance_Å": 1.8, "all_electrons_eV": 9.152, "VASP_eV": {"K_pv and Hg at 400 eV": 11.38, "K_sv and Hg at 400 eV": 10.08, "K_sv_GW and Hg_sv_GW at 900 eV": 9.207}, "error_in_%": {"K_pv and Hg at 400 eV": 24.3, "K_sv and Hg at 400 eV": 10.2, "K_sv_GW and Hg_sv_GW at 900 eV": 0.6}}, {"distance_Å": 2.0, "all_electrons_eV": 4.836, "VASP_eV": {"K_pv and Hg at 400 eV": 5.893, "K_sv and Hg at 400 eV": 5.242, "K_sv_GW and Hg_sv_GW at 900 eV": 4.883}, "error_in_%": {"K_pv and Hg at 400 eV": 21.9, "K_sv and Hg at 400 eV": 8.4, "K_sv_GW and Hg_sv_GW at 900 eV": 1.0}}, {"distance_Å": 2.2, "all_electrons_eV": 2.529, "VASP_eV": {"K_pv and Hg at 400 eV": 3.052, "K_sv and Hg at 400 eV": 2.727, "K_sv_GW and Hg_sv_GW at 900 eV": 2.579}}]}, "notes_on_the_results": {"doubts": ["At 0.5 Å a coupled-cluster amplitude is over 0.25, so one determinant describes the pair poorly, and MP2 and CCSD(T) are less sure there."]}, "run_times": ["a free atom's levels in PySCF, in r²SCAN and then Hartree–Fock, to choose its frozen core, 2 runs (1 atoms): 3 to 8 s each on 16 vCPUs (AMD EPYC).", "all-electron runs of a free atom in PySCF: a search of its configurations in r²SCAN, and then LDA, PBE0, ωB97M-V, Hartree–Fock, MP2 and CCSD(T), 2 runs (1 atoms): 12 to 48 s each on 16 vCPUs (AMD EPYC, Intel Xeon).", "all-electron runs of the pair at each distance in PySCF: a search of its configurations in r²SCAN, and then LDA, PBE0, ωB97M-V, Hartree–Fock, MP2 and CCSD(T) (2 atoms): 4,254 s on 32 vCPUs (AMD EPYC).", "a search of the pair's configurations, in all-electron Hartree–Fock in PySCF (2 atoms): 3,282 s on 16 vCPUs (Intel Xeon).", "all-electron r²SCAN single points without spin in PySCF, of the pair and its atoms (2 atoms): 171 s on 16 vCPUs (Intel Xeon)."]}